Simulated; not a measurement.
{"material": "amorphous SiO₂/largely crystalline HfO₂ with an oxide layer of 75% Ac and 25% Lu", "family": "dipole layers between amorphous silica and largely crystalline hafnia", "design": {"dopant": "Ac", "codopant": "Lu", "share": 25}, "added_cations_1e14_per_cm2": {"Ac": 5.44, "Lu": 1.81}, "method": "Learned potentials made this structure. NEP89 quenched the two films, and PET-MAD relaxed them, and then, with every mass set to 25 u, melted the middle of the stack at 5000 K, held it at 3200 K for 4.5 ps, cooled it to 1400 K in 9 ps and then to 100 K, and relaxed it. r²SCAN at 500 eV (PAW, Γ point, dipole correction) then relaxed it for up to 12 steps, towards 0.12 eV/Å. Atoms tagged 0 stayed where the potentials put them, and those tagged 2 moved as one body. The undoped stacks' and crystalline oxides' values were calculated beforehand in the DFT code, with the same PAW files. A threshold shift is the vacuum step of a blank, which is the same stack with a layer of HfO₂, less this stack's.", "check_against_measurements": "This method missed its check: for six elements, differences between mean shifts were 0.32 V off, where 0.25 was allowed and predicting no change gives 0.44. That supports a large change's direction, and not its size. The other quantities are unchecked. No measured shift was compared for Ac. No measured shift was compared for Lu.", "limits": "There is no silicon channel, gate metal or fixed charge, and the layer was put at the interface by hand. The potentials have no explicit long-range electrostatics. PET-MAD's energies favour large dipoles more than r²SCAN's do, so it probably exaggerates differences between layers. The slab's free faces can set its gap. The melt's height is fixed by an assumed volume for each oxide, which the added thickness mostly repeats.", "note": "This is one small glass. Its step scatters from glass to glass by 0.6 to 1.2 V, depending on the layer, so only the mean of many is a prediction. A state's shares are as the DFT code divides it among the atoms, and another division would give other shares.", "zero_of_the_shifts": "The blank only adds HfO₂ to HfO₂, which should shift nothing, yet its vacuum step lies 0.26 ± 0.05 V from that of the stack with no layer, for an unknown cause. So the zero of these shifts is unsure by about that much, and those from the blank were mostly more negative than the measured ones.", "threshold_shift_of_all_cells_V": {"mean": -0.499, "standard_error": 0.071, "cells": 128, "mean_from_the_stack_with_no_layer": -0.234}, "r2SCAN": {"vacuum_step_hafnia_less_silica_eV": -2.223, "slab_gap_eV": 3.419, "highest_filled_state_shares": {"O": 0.87, "Si": 0.03, "Hf": 0.0, "Lu": 0.1, "Ac": 0.0}, "lowest_empty_state_shares": {"O": 0.39, "Si": 0.0, "Hf": 0.58, "Lu": 0.0, "Ac": 0.03}, "threshold_shift_V": 0.366, "largest_force_left_eV_per_angstrom": 0.083, "dopants": {"Ac": {"effective_coordination_number": 5.78, "oxygen_bond_angstrom": 2.551, "share_of_its_oxygens_on_Si": 0.41, "share_of_its_oxygens_on_Hf": 0.69}, "Lu": {"effective_coordination_number": 4.52, "oxygen_bond_angstrom": 2.165, "share_of_its_oxygens_on_Si": 0.64, "share_of_its_oxygens_on_Hf": 0.36}}, "Si_O_Si_bridges": 40, "oxygens_on_one_Si": 16, "O_O_bonds": 0}, "structure_from_the_learned_potentials": {"cell_angstrom": [10.5, 10.5, 30.0], "elements": "O O Si O Si O O O O O Si Si O O O O O O O Si O O Si O O O O O Si O O O O Si O Si O Si O O Si O O O Si O O O Si O Si Si Si Si Si O O O O O O O O O Si Si Si Si O Si O Si Hf O O O Hf Hf O O O O O O Hf Hf O O O O O O O O O O O O O O O Hf Hf O O Hf Hf O O Hf Hf O O O Hf O O Hf Hf Hf O Hf O O O O O Hf O O Hf Hf O Hf O O O O Hf Hf O O Hf Hf O O Lu O O O Ac O O Ac O O O Ac Ac O Ac O Ac Lu", "tags": "00010011011110000011101100110101000001010110010010111111110011111000000011221221212122212111122122222211211112222122112211212112221121111212111211111111111111111111", "positions_angstrom": [[3.497, 2.172, 6.404], [4.709, 10.22, 8.731], [0.591, 2.062, 8.766], [7.443, 2.581, 9.474], [2.102, 1.363, 6.414], [1.678, 7.81, 5.306], [0.828, 2.054, 10.354], [1.555, 5.825, 12.64], [9.574, 1.588, 8.422], [8.382, 0.61, 10.774], [6.821, 3.995, 9.859], [7.929, 5.278, 12.355], [3.605, 5.653, 10.298], [1.025, 2.388, 5.749], [9.637, 4.157, 6.497], [4.038, 8.484, 5.958], [7.383, 0.137, 8.373], [5.687, 0.768, 6.564], [4.017, 4.981, 12.778], [0.117, 6.455, 12.204], [10.25, 6.398, 10.618], [10.448, 8.305, 9.039], [4.016, 4.43, 11.226], [7.901, 4.765, 10.806], [1.365, 6.654, 7.687], [8.922, 6.267, 8.118], [7.972, 7.707, 10.096], [2.433, 7.92, 9.964], [2.509, 8.99, 6.064], [7.806, 1.029, 13.393], [2.26, 10.498, 5.539], [3.086, 3.085, 11.192], [4.19, 7.248, 8.335], [8.236, 1.189, 9.241], [9.948, 6.637, 5.772], [6.011, 10.142, 7.706], [7.526, 5.428, 6.078], [3.918, 7.205, 9.893], [5.747, 3.474, 6.479], [5.268, 7.716, 10.664], [4.978, 2.168, 7.019], [7.378, 4.191, 13.372], [0.187, 7.571, 15.463], [4.911, 2.234, 8.662], [9.001, 5.64, 6.626], [3.113, 6.11, 14.929], [5.216, 6.1, 6.439], [1.629, 1.094, 7.963], [1.846, 2.026, 11.612], [0.963, 3.523, 8.126], [3.008, 6.226, 13.309], [9.357, 7.136, 9.438], [7.289, 0.368, 11.985], [9.982, 8.532, 14.316], [6.804, 7.845, 11.231], [0.039, 7.96, 12.844], [1.618, 2.28, 16.219], [3.382, 7.721, 12.904], [6.573, 4.87, 8.532], [2.074, 9.091, 7.617], [5.844, 1.112, 11.777], [5.504, 3.885, 10.872], [3.625, 1.478, 14.594], [1.08, 2.243, 12.982], [3.223, 2.044, 16.06], [6.244, 4.941, 6.925], [4.938, 7.596, 6.967], [1.471, 7.997, 8.612], [6.199, 8.6, 7.239], [1.042, 6.544, 6.088], [1.518, 5.007, 5.804], [0.704, 3.779, 6.524], [9.664, 0.513, 20.44], [4.592, 0.131, 21.128], [6.286, 6.457, 22.878], [9.786, 3.934, 22.688], [5.281, 6.532, 19.369], [8.036, 5.342, 23.17], [8.032, 9.221, 24.624], [9.601, 1.89, 17.025], [6.286, 3.932, 22.687], [9.53, 4.453, 16.157], [2.786, 6.456, 22.88], [10.393, 7.471, 18.522], [4.536, 5.342, 23.17], [1.034, 0.094, 23.156], [8.039, 6.782, 24.69], [1.102, 5.254, 20.982], [9.785, 1.213, 22.87], [3.768, 0.936, 17.142], [10.069, 2.376, 19.988], [3.985, 3.501, 16.295], [8.286, 6.672, 16.974], [4.533, 9.222, 24.628], [4.536, 6.781, 24.694], [9.235, 10.072, 18.785], [6.283, 9.185, 22.675], [4.534, 3.968, 24.64], [9.786, 6.459, 22.868], [4.534, 1.526, 24.685], [9.786, 9.188, 22.673], [6.287, 7.931, 24.261], [10.394, 6.218, 16.869], [5.557, 10.189, 18.744], [2.786, 9.182, 22.674], [3.604, 5.427, 16.679], [9.825, 4.269, 20.512], [1.595, 5.104, 16.978], [4.753, 5.311, 20.995], [1.035, 5.342, 23.169], [9.786, 7.93, 24.256], [1.036, 3.968, 24.641], [1.035, 1.525, 24.687], [6.997, 2.9, 16.052], [2.786, 7.931, 24.261], [2.785, 1.209, 22.869], [2.704, 9.236, 18.446], [6.032, 9.405, 20.596], [9.786, 2.675, 24.268], [6.285, 2.674, 24.267], [4.484, 8.028, 20.384], [4.393, 9.31, 17.363], [8.034, 3.968, 24.643], [3.372, 5.662, 18.895], [2.784, 3.932, 22.685], [0.188, 10.023, 14.388], [8.005, 4.911, 21.005], [4.534, 0.093, 23.155], [1.031, 6.781, 24.691], [6.285, 1.209, 22.872], [0.392, 3.271, 17.567], [2.949, 4.324, 20.351], [8.035, 1.526, 24.689], [7.406, 4.728, 16.791], [1.008, 10.372, 20.883], [4.406, 2.913, 20.216], [7.022, 7.744, 19.617], [1.034, 9.22, 24.627], [8.482, 8.229, 18.329], [8.035, 0.096, 23.155], [7.316, 2.279, 19.677], [7.302, 9.148, 17.002], [6.319, 3.679, 20.494], [2.785, 2.675, 24.265], [4.802, 9.146, 15.434], [1.896, 3.161, 19.094], [4.389, 1.049, 10.197], [6.01, 5.658, 15.818], [7.863, 10.39, 21.062], [6.385, 4.826, 18.66], [1.887, 7.99, 20.25], [2.688, 0.619, 11.622], [8.394, 8.44, 14.447], [2.698, 9.814, 13.684], [9.861, 4.763, 18.618], [7.04, 6.673, 12.363], [9.455, 5.536, 12.874], [7.379, 1.096, 17.616], [9.825, 1.902, 14.48], [6.956, 9.265, 11.989], [5.736, 2.729, 13.896], [4.723, 7.255, 17.512], [3.046, 0.985, 19.588], [6.669, 7.837, 15.436]]}, "structure_after_r2SCAN": {"cell_angstrom": [10.5, 10.5, 30.0], "elements": "O O Si O Si O O O O O Si Si O O O O O O O Si O O Si O O O O O Si O O O O Si O Si O Si O O Si O O O Si O O O Si O Si Si Si Si Si O O O O O O O O O Si Si Si Si O Si O Si Hf O O O Hf Hf O O O O O O Hf Hf O O O O O O O O O O O O O O O Hf Hf O O Hf Hf O O Hf Hf O O O Hf O O Hf Hf Hf O Hf O O O O O Hf O O Hf Hf O Hf O O O O Hf Hf O O Hf Hf O O Lu O O O Ac O O Ac O O O Ac Ac O Ac O Ac Lu", "tags": "00010011011110000011101100110101000001010110010010111111110011111000000011221221212122212111122122222211211112222122112211212112221121111212111211111111111111111111", "positions_angstrom": [[3.497, 2.172, 6.404], [4.709, 10.22, 8.731], [0.591, 2.062, 8.766], [7.476, 2.584, 9.474], [2.102, 1.363, 6.414], [1.678, 7.81, 5.306], [0.736, 2.08, 10.352], [1.527, 5.59, 12.497], [9.574, 1.588, 8.422], [8.341, 0.547, 10.76], [6.832, 3.981, 9.835], [7.962, 5.18, 12.324], [3.578, 5.539, 10.172], [1.025, 2.388, 5.749], [9.637, 4.157, 6.497], [4.038, 8.484, 5.958], [7.383, 0.137, 8.373], [5.687, 0.768, 6.564], [3.991, 4.774, 12.663], [0.17, 6.355, 12.063], [10.33, 6.261, 10.483], [10.448, 8.305, 9.039], [4.002, 4.317, 11.088], [7.904, 4.794, 10.75], [1.365, 6.654, 7.687], [8.922, 6.267, 8.118], [8.036, 7.611, 10.183], [2.433, 7.87, 9.956], [2.509, 8.99, 6.064], [7.646, 0.835, 13.351], [2.26, 10.498, 5.539], [3.088, 2.973, 11.024], [4.19, 7.248, 8.335], [8.236, 1.189, 9.241], [9.948, 6.637, 5.772], [6.011, 10.142, 7.706], [7.526, 5.428, 6.078], [3.9, 7.116, 9.885], [5.747, 3.474, 6.479], [5.311, 7.524, 10.612], [4.978, 2.168, 7.019], [7.564, 3.975, 13.267], [0.21, 7.314, 15.184], [4.911, 2.234, 8.662], [9.001, 5.64, 6.626], [3.022, 5.938, 14.756], [5.216, 6.1, 6.439], [1.629, 1.094, 7.963], [1.815, 1.986, 11.554], [0.963, 3.523, 8.126], [2.972, 6.013, 13.144], [9.395, 7.098, 9.426], [7.196, 0.25, 11.916], [10.032, 8.389, 14.124], [6.799, 7.713, 11.23], [0.176, 7.881, 12.646], [1.607, 1.894, 15.941], [3.4, 7.435, 12.594], [6.573, 4.87, 8.532], [2.074, 9.091, 7.617], [5.786, 1.01, 11.634], [5.53, 3.832, 10.844], [3.658, 1.207, 14.247], [1.136, 2.326, 12.926], [3.203, 1.673, 15.725], [6.244, 4.941, 6.925], [4.938, 7.596, 6.967], [1.471, 7.997, 8.612], [6.199, 8.6, 7.239], [1.042, 6.544, 6.088], [1.518, 5.007, 5.804], [0.704, 3.779, 6.524], [9.46, 0.023, 20.009], [4.362, -0.432, 20.75], [6.084, 5.85, 22.485], [9.584, 3.327, 22.295], [5.176, 6.012, 19.066], [7.834, 4.735, 22.777], [7.83, 8.614, 24.23], [9.534, 1.496, 16.716], [6.084, 3.326, 22.293], [9.525, 4.05, 15.759], [2.584, 5.849, 22.486], [10.213, 7.032, 18.141], [4.334, 4.736, 22.777], [0.832, -0.513, 22.762], [7.837, 6.175, 24.297], [0.914, 4.702, 20.607], [9.583, 0.606, 22.477], [3.779, 0.494, 16.725], [9.96, 1.881, 19.694], [3.938, 3.146, 15.995], [8.23, 6.284, 16.474], [4.331, 8.615, 24.234], [4.334, 6.174, 24.3], [8.978, 9.614, 18.331], [6.081, 8.578, 22.281], [4.332, 3.361, 24.246], [9.584, 5.852, 22.475], [4.332, 0.919, 24.291], [9.584, 8.581, 22.279], [6.085, 7.324, 23.867], [10.327, 5.865, 16.452], [5.447, 9.781, 18.417], [2.584, 8.576, 22.28], [3.501, 5.056, 16.414], [9.626, 3.76, 20.116], [1.497, 4.742, 16.661], [4.604, 4.747, 20.637], [0.833, 4.735, 22.776], [9.584, 7.323, 23.862], [0.834, 3.361, 24.248], [0.833, 0.918, 24.293], [6.967, 2.56, 15.744], [2.584, 7.324, 23.868], [2.583, 0.602, 22.475], [2.727, 8.685, 17.977], [5.863, 8.929, 20.192], [9.584, 2.068, 23.875], [6.083, 2.068, 23.873], [4.377, 7.492, 20.063], [4.463, 8.781, 16.938], [7.832, 3.361, 24.249], [3.216, 5.215, 18.599], [2.582, 3.325, 22.292], [0.217, 9.862, 14.238], [7.795, 4.364, 20.644], [4.332, -0.514, 22.761], [0.829, 6.174, 24.297], [6.083, 0.602, 22.479], [0.311, 2.88, 17.2], [2.787, 3.802, 19.988], [7.833, 0.919, 24.295], [7.355, 4.348, 16.46], [0.778, 9.811, 20.448], [4.247, 2.389, 19.809], [6.901, 7.245, 19.242], [0.832, 8.614, 24.233], [8.277, 7.76, 17.9], [7.833, -0.511, 22.762], [7.225, 1.736, 19.302], [6.902, 8.588, 16.654], [6.158, 3.112, 20.074], [2.583, 2.068, 23.871], [4.724, 8.64, 14.999], [1.756, 2.691, 18.723], [4.284, 1.028, 10.153], [5.967, 5.208, 15.4], [7.702, 9.836, 20.692], [6.264, 4.331, 18.293], [1.788, 7.468, 19.795], [2.555, 0.538, 11.473], [8.448, 8.291, 14.256], [2.638, 9.534, 13.437], [9.639, 4.302, 18.243], [6.985, 6.559, 12.442], [9.449, 5.591, 12.798], [7.272, 0.618, 17.124], [9.702, 1.839, 14.186], [6.86, 9.146, 11.958], [5.617, 2.704, 13.679], [4.665, 6.719, 17.21], [2.915, 0.458, 19.086], [6.622, 7.4, 14.855]]}, "run_times": ["melt and quench of 2 cells with the learned potential PET-MAD, 64 runs (164 atoms): 3,224 to 7,169 s each on 4 vCPUs (AMD EPYC, Intel Xeon).", "r²SCAN relaxation, 128 runs (164 atoms): 343 to 2,541 s each on 16 vCPUs (AMD EPYC, Intel Xeon).", "HSE06 single point, 4 runs (164 atoms): 760 to 2,092 s each on 16 vCPUs (AMD EPYC, Intel Xeon)."]}